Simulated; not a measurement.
{"formula": "BaLaAuTe2Se", "space_group": "Cmcm", "property": "lattice thermal conductivity", "of": {"temperature_K": 300}, "method": {"name": "harmonic phonons by finite displacements in r²SCAN+rVV10", "program": "Our DFT code for the forces and phonopy 4.13 for the interpolation, with our own scripts for the force constants and sums", "known_error": "In our tests of r²SCAN, 11 of 136 crystals with a measured structure had an imaginary mode, and in 7 crystals whose lowest mode was at 20i to 73i cm⁻¹, VASP's lay within 9 cm⁻¹ of it."}, "notes": ["Wavevectors q are in the reciprocal axes of the conventional cell. After ≡ comes the shortest equivalent one.", "The values leave out spin–orbit coupling.", "The remaining notes are on the crystal's structure and ground state.", "Without spin–orbit coupling, a narrow gap in r²SCAN+rVV10 of a compound of Sb, Te, Hg or Tl can be too wide as well as too narrow.", "With spin–orbit coupling a gap in r²SCAN+rVV10 is usually too narrow, so it needn't be nearer the real one than the gap without."], "structure": {"cell": {"a": 4.509, "b": 14.891, "c": 11.219}, "sites": [["Ba", "4c", 0, 0.2661, 0.25], ["La", "4a", 0, 0, 0], ["Au", "4c", 0, 0.5305, 0.25], ["Te", "8f", 0, 0.3518, 0.5605], ["Se", "4c", 0, 0.9263, 0.25]], "relaxed_in": "r²SCAN+rVV10", "starting_structure": "a calculated one from the Open Quantum Materials Database"}, "values": {"conductivity_W_per_m_K": null}, "ground_state": {"method": "r²SCAN+rVV10", "program": "our DFT code", "energy_above_hull_meV_per_atom": 19, "magnetic_order": "none"}, "notes_on_the_results": {"notes": ["No conductivity was calculated, since the Boltzmann equation needs every phonon to be real.", "There are imaginary modes at 3 of the 6 wavevectors that were calculated. The lowest calculated mode is 13i cm⁻¹ at the zone-boundary point q = (1, 0, 0) ≡ (0, 1, 0). It has 89% of its kinetic energy on Au, and moves the atoms mostly along a. Au moves furthest. So the crystal would probably distort at 0 K, unless zero-point motion prevents it. Heat can make such a structure stable, which harmonic phonons can't show."]}, "run_times": {"this_property": ["Our DFT code, r²SCAN+rVV10 single point (12 atoms, 96 k-points): 29 s on 4 vCPUs (AMD EPYC).", "Our DFT code, r²SCAN+rVV10 single point, 54 runs: from 13 s (12 atoms, 96 k-points) to 60 s (24 atoms, 48 k-points) on 16 vCPUs (AMD EPYC), summing to 34 min.", "Our DFT code, r²SCAN DFPT permittivity and Born charges with their ground state (12 atoms, 81 k-points, further k-points of its own for the field's response): 61 s on 16 vCPUs (AMD EPYC).", "phonopy, phonon spectrum and thermal properties from given force constants (12 atoms): 5 s on 4 vCPUs (Intel Xeon).", "phonopy, phonon density of states from given force constants (12 atoms): 2 s on 4 vCPUs (Intel Xeon).", "Together these used 9.4 vCPU-hours."]}}